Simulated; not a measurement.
{"formula": "MnNiRh3", "space_group": "Pnma", "property": "orbital make-up of the electronic states", "method": {"name": "r²SCAN, with Löwdin's projections of the states", "program": "our DFT code", "known_error": "In our tests on 61 crystals, our DFT code and VASP agreed within 0.05 eV on a centre and 1 point on a share nine times in ten, but another choice of orbitals often changes a share by 10 to 60% of itself, and typically moves a centre by 0.1 eV, or by 0.3 for an early metal's d and 0.7 for a metal's p."}, "notes": ["Our DFT code projects the states on free atoms' orbitals, made orthogonal by Löwdin's method, and our own script averages over energy, so counts and shares are approximate.", "A shell's centre is the mean energy of the middle 80% of its filled states, over all its element's atoms, and its marks are the means around their 10% and 90% points. Its count includes its share of the bonds, so a formally empty shell has one too.", "Energies are from the Fermi level, and states are counted down to −12 eV. A shell may have gaps between its marks, so its centre is a mean and needn't be a level. Weight in a distant band can pull a mark far out, and the centre too.", "Densities of states are of both spins, and are converged to about 5%, except beside narrow peaks and in dips. Those at the Fermi level are averaged over about 0.1 eV, so beside a steep edge they take in its tail.", "The rest of the states lies in shells that aren't named, such as most elements' outer s, or in no orbital, as between the atoms. Most metals' empty p shells aren't projected on, so their neighbours' counts and shares take in part of that weight.", "The remaining notes are on the crystal's structure and ground state.", "r²SCAN can give a metal moments that are too large, or that the real one lacks, and can choose the wrong order."], "values": {"filled_shells": {"Mn 3d": {"electrons_per_atom": 5.5, "centre_eV": -2.89, "lower_mark_eV": -4.9, "upper_mark_eV": -0.9}, "Ni 3d": {"electrons_per_atom": 8.7, "centre_eV": -1.97, "lower_mark_eV": -4.0, "upper_mark_eV": -0.6}, "Rh 4d": {"electrons_per_atom": 8.3, "centre_eV": -2.89, "lower_mark_eV": -5.1, "upper_mark_eV": -0.6}}, "states_at_the_fermi_level_per_eV_per_atom": 1.07, "mean_states_per_eV_per_atom_in_ranges_from_the_fermi_level": {"−1.5 to 0 eV": 1.54, "−0.3 to 0 eV": 1.17, "0 to 0.3 eV": 1.0, "0 to 1.5 eV": 0.72}, "shares_at_the_fermi_level_percent": {"Rh 4d": 66, "Ni 3d": 17, "Mn 3d": 10, "the rest": 8}, "states_at_the_fermi_level_per_eV_per_atom_of_its_element": {"Mn 3d": 0.52, "Ni 3d": 0.89, "Rh 4d": 1.18}}, "structure": {"cell": {"a": 5.28, "b": 3.771, "c": 13.172}, "sites": [["Mn", "4c", 0.107, 0.25, 0.1496], ["Ni", "4c", 0.132, 0.25, 0.5489], ["Rh", "4c", 0.1035, 0.25, 0.3549], ["Rh", "4c", 0.1373, 0.25, 0.9523], ["Rh", "4c", 0.1496, 0.25, 0.7476]], "relaxed_in": "r²SCAN", "starting_structure": "a calculated one from the Alexandria database"}, "ground_state": {"method": "r²SCAN", "program": "our DFT code", "energy_above_hull_meV_per_atom": 43, "magnetic_order": "antiferromagnetic"}, "notes_on_the_results": {"notes": ["Within 1.5 eV of the Fermi level the density of states, per eV and atom and averaged over about 0.1 eV, is highest (1.80) at −0.80 eV. Within 1.5 eV of the Fermi level it is lowest (0.20) at the upper end of that range."]}, "run_times": {"this_property": ["Our DFT code, r²SCAN single point with density of states (20 atoms, 210 k-points, 1,105-point k-mesh for the density of states, spin-polarised): 9.7 min on 16 vCPUs (Intel Xeon)."]}}